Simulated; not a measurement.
{"formula": "CaHg3Cl8", "space_group": "Cm", "property": "relaxed structure and formation energy", "method": {"name": "r²SCAN+rVV10", "program": "dft", "known_error": "On layered crystals in our tests, it missed measured formation enthalpies by 0.08 eV per atom and volumes by 1.9% on average. Its competing phases and elements may have used any of our builds. Put on one zero, their energies agreed within 0.13 meV per atom in nine of ten, but about one magnetic run in fifty ended in another state."}, "notes": ["The values with spin–orbit coupling rest on a further run, with no atom moved. All the others leave it out.", "The hull is built from a list of measured and predicted phases of these elements, in the same method. Most of those were relaxed by a learned potential and then loosely by DFT, which in a few left the potential's cell as it was.", "A label such as Hg1 counts that element's sites, in the structure's order.", "The formation energy is relative to fcc Ca, solid Hg and Cl₂ molecules.", "Our list of phases has no other structure of this formula, so none was compared.", "The gap of a halide in r²SCAN+rVV10 is typically 25 to 35% too narrow, by our tests."], "structure": {"cell": {"a": 18.546, "b": 5.531, "c": 7.918, "beta": 108.12}, "sites": [["Ca", "2a", 0, 0, 0], ["Hg", "2a", 0.0217, 0, 0.5332], ["Hg", "2a", 0.3512, 0, 0.0581], ["Hg", "2a", 0.3622, 0, 0.557], ["Cl", "2a", 0.0964, 0, 0.3319], ["Cl", "2a", 0.1089, 0, 0.8497], ["Cl", "2a", 0.2649, 0, 0.2318], ["Cl", "2a", 0.2723, 0, 0.7187], ["Cl", "2a", 0.4754, 0, 0.9782], ["Cl", "2a", 0.4758, 0, 0.4617], ["Cl", "2a", 0.8817, 0, 0.128], ["Cl", "2a", 0.9039, 0, 0.6435]], "relaxed_in": "r²SCAN+rVV10", "before_relaxation": {"source": "a calculated one from the Alexandria database", "space_group": "Cm", "cell": {"a": 19.137, "b": 5.672, "c": 8.167, "beta": 105.84}, "sites": [["Ca", "2a", 0, 0, 0], ["Hg", "2a", 0.0364, 0, 0.5545], ["Hg", "2a", 0.3529, 0, 0.0478], ["Hg", "2a", 0.3713, 0, 0.5557], ["Cl", "2a", 0.0925, 0, 0.3215], ["Cl", "2a", 0.1124, 0, 0.8594], ["Cl", "2a", 0.2756, 0, 0.24], ["Cl", "2a", 0.2819, 0, 0.7153], ["Cl", "2a", 0.4785, 0, 0.9852], ["Cl", "2a", 0.4831, 0, 0.4671], ["Cl", "2a", 0.876, 0, 0.0897], ["Cl", "2a", 0.9174, 0, 0.6525]]}}, "values": {"formation_energy_eV_per_atom": -1.251, "energy_above_hull_meV_per_atom": 85, "cohesive_energy_eV_per_atom": 2.5, "band_gap_eV": 2.59, "gap_is_direct": false, "least_direct_gap_eV": 2.84, "density_g_per_cm3": 3.98, "volume_Å3_per_atom": 32.17, "magnetic_order": "none", "formation_energy_with_spin_orbit_eV_per_atom": -1.245, "band_gap_with_spin_orbit_eV": 2.55, "least_direct_gap_with_spin_orbit_eV": 2.82, "dimensions_of_bonding": 2, "is_polar": true, "nearest_neighbours_Å": {"Hg–Cl": 2.4, "Ca–Cl": 2.64}, "neighbours": {"Ca": "6 Cl at 2.64 to 2.83 Å [CaCl₆ octahedron, angles 83 to 96°]", "Hg1, Hg2 and Hg3": "5 Cl at 2.40 to 2.90 Å [more Cl from 3.31 Å]", "Cl1 and Cl2": "1 Hg at 2.42 to 2.53 Å and 1 Ca at 2.64 to 2.68 Å", "Cl3 and Cl4": "2 Hg at 2.40 to 2.64 Å (101 to 107° apart)", "Cl5": "1 Hg at 2.57 Å and 2 Ca at 2.80 Å", "Cl6": "3 Hg (1 at 2.45 and 2 at 2.90 Å)", "Cl7": "1 Ca at 2.69 Å and 2 Hg at 2.84 Å", "Cl8": "3 Hg (1 at 2.59 and 2 at 2.90 Å) and 1 Ca at 2.83 Å"}, "shortest_distances_of_other_pairs_Å": {"Ca–Hg": 3.84, "Hg–Hg": 3.89}, "lowest_mixture_of_other_formulas": [{"formula": "HgCl2", "space_group": "Pnma", "share_of_atoms": 0.75, "formation_energy_eV_per_atom": -0.845, "structure_is_from": "the Materials Project"}, {"formula": "CaCl2", "space_group": "Pbca", "share_of_atoms": 0.25, "formation_energy_eV_per_atom": -2.808, "structure_is_by_analogy": true}], "energy_above_that_mixture_meV_per_atom": 85}, "notes_on_the_results": {"notes": ["DFT reaches this structure both by itself and after a learned potential has taken the relaxation's first steps. No distortion of lower symmetry was looked for, except any that an order of spins or orbitals brings, so the crystal may be unstable against one.", "Through its 6 Cl, Ca shares edges with 3 Hg, and corners with 2 Ca (Ca–Cl–Ca 162°) and 3 Hg. Through its 5 Cl, Hg1 shares edges with 1 Ca and 2 Hg, and corners with 1 Ca and 2 Hg (Hg–Cl–Hg 145°). Through its 5 Cl, Hg2 shares edges with 2 Ca, and corners with 4 Hg (Hg–Cl–Hg 101 to 153°). Through its 5 Cl, Hg3 shares edges with 2 Hg, and corners with 2 Ca and 4 Hg (Hg–Cl–Hg 101 to 146°).", "The strongest bonds, judged by their lengths, form layers, and the shortest contact between those is Cl–Cl at 3.45 Å.", "The CaCl₂ in the mixture lies 10 meV per atom below a measured form, which is in space group Pnnm (COD 1011280).", "No moments survive from a start with parallel spins.", "The band gap is indirect, from a point near k = (0, 0.5, 0) to Γ. The least direct gap lies at Γ. Here k is in the reciprocal axes of the conventional cell."]}, "run_times": {"relaxation_and_ground_state": ["The learned potential PET-MAD, first guess at the structure, which DFT may not use (12 atoms): 11 s on 4 vCPUs (AMD EPYC).", "r²SCAN+rVV10 single point, 3 runs (12 atoms): from 15 s (16 k-points) to 41 s (24 k-points, spin-polarised) on 4 vCPUs (Intel Xeon), summing to 86 s.", "r²SCAN+rVV10 relaxation, 3 runs (12 atoms): from 14 s (120 k-points, 2 steps) to 34 s (16 k-points, 7 steps) on 16 vCPUs (Intel Xeon), summing to 71 s.", "r²SCAN+rVV10 single point with band energies, 2 runs (12 atoms, 24 k-points): 12 s (bands at 32 k-points) and 20 s (bands at 63 k-points) on 16 vCPUs (Intel Xeon).", "r²SCAN+rVV10+SOC single point with band energies (12 atoms, 16 k-points, bands at 11 k-points): 16 s on 16 vCPUs (Intel Xeon).", "Together these used 38 vCPU-minutes."]}}